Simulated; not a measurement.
{"formula": "C8H4Cl2N2", "space_group": "C2/c", "property": "spin–orbit splittings at the band edges", "method": {"name": "r²SCAN with spin–orbit coupling", "program": "dft", "known_error": "In our tests on 11 semiconductors with no atom heavier than tellurium, r²SCAN's split-off energies were typically 5% under the measured ones (in Carrier and Wei, arXiv:cond-mat/0403409), while its gaps are usually too narrow, and its spin splittings have had only one test against measurement (Sakano et al., arXiv:1205.3005)."}, "notes": ["The bands, and so the gap, were made self-consistent with spin–orbit coupling, with no atom moved.", "The crystal has an inversion, which with time reversal keeps every level twofold, so no band's spins are split.", "Coordinates of k are in the reciprocal axes of the conventional cell.", "The remaining notes are on the crystal's structure and ground state.", "In a crystal of molecules, the gap in r²SCAN+rVV10 was typically 35 to 45% narrower than by G₀W₀ in our tests."], "structure": {"cell": {"a": 3.77, "b": 18.777, "c": 10.671, "beta": 94.8}, "sites": [["C", "8f", 0.1029, 0.0111, 0.3092], ["C", "8f", 0.1023, 0.1102, 0.8093], ["C", "8f", 0.1033, 0.1386, 0.3082], ["C", "8f", 0.2053, 0.076, 0.3673], ["H", "8f", 0.1319, 0.4254, 0.544], ["H", "8f", 0.1853, 0.189, 0.3511], ["N", "8f", 0.2015, 0.0516, 0.8654], ["Cl", "8f", 0.2281, 0.1898, 0.8828]], "relaxed_in": "r²SCAN+rVV10", "starting_structure": "a measured one from the Crystallography Open Database"}, "values": {"r²SCAN_gap_without_the_coupling_eV": 2.71, "r²SCAN_gap_with_the_coupling_eV": 2.71, "valence_top_at": "zone-boundary point k = (0, 1, 0)", "conduction_bottom_at": "near k = (0.47, 0.92, 0.03)", "valence_spin_splitting_meV": 0, "valence_spin_splitting_coefficient_α_eV_Å": 0, "conduction_spin_splitting_meV": 0, "conduction_spin_splitting_coefficient_α_eV_Å": 0}, "ground_state": {"method": "r²SCAN+rVV10", "program": "dft", "energy_above_hull_meV_per_atom": 291, "magnetic_order": "none"}, "notes_on_the_results": {"notes": ["Without the coupling, neither edge is a threefold level that lies clear of the other bands, so no split-off energy is given."]}, "run_times": {"this_property": ["r²SCAN single point (32 atoms, 24 k-points): 10 s on 4 vCPUs (AMD EPYC).", "r²SCAN single point (32 atoms, 144 k-points): 11 s on 16 vCPUs (AMD EPYC).", "r²SCAN single point with band energies, 3 runs (32 atoms, 24 k-points): from 6 s (bands at 12 k-points) to 11 s (bands at 87 k-points) on 16 vCPUs (AMD EPYC), summing to 24 s.", "r²SCAN+SOC single point with band energies (32 atoms, 24 k-points, with a search for the band edges over many further k-points): 18 s on 16 vCPUs (AMD EPYC).", "Together these used 15 vCPU-minutes."]}}